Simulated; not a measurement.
{"formula": "CaGeF", "space_group": "R-3m", "property": "band gap", "method": {"name": "HSE06, without phonons or spin–orbit coupling, but for the values that name the coupling", "program": "dft", "known_error": "In our tests on 150 semiconductors to which it gave 1 to 4 eV, HSE06 missed the measured gap by 0.3 eV on average, and was up to about 1 eV too narrow in ionic ones."}, "notes": ["Coordinates of k are in the reciprocal axes of the conventional cell."], "structure": {"cell": {"a": 3.923, "c": 24.754}, "sites": [["Ca", "6c", 0, 0, 0.1038], ["Ge", "6c", 0, 0, 0.3546], ["F", "6c", 0, 0, 0.1978]], "relaxed_in": "r²SCAN", "starting_structure": "a calculated one from the Alexandria database"}, "values": {"band_gap_eV": 1.79, "gap_type": "indirect", "valence_top_at": "Γ", "conduction_bottom_at": "zone-boundary point k = (0, 0.5, 1)", "least_direct_gap_eV": 2.04, "least_direct_gap_at": "zone-boundary point k = (0, 0, 1.5)", "band_gap_with_spin_orbit_eV": 1.75}, "ground_state": {"method": "r²SCAN", "program": "dft", "energy_above_hull_meV_per_atom": 55, "band_gap_eV": 1.53, "magnetic_order": "none"}, "notes_on_the_results": {"notes": ["The gap with spin–orbit coupling is HSE06's, less the 0.04 eV that the coupling takes from the gap in r²SCAN on this structure."]}, "run_times": {"this_property": ["HSE06 single point with band energies (6 atoms, 100 k-points, bands at 4 k-points): 13 s on 16 vCPUs (AMD EPYC).", "r²SCAN+SOC single point with band energies (6 atoms, 100 k-points, with a search for the band edges over many further k-points): 8 s on 16 vCPUs (AMD EPYC).", "Together these used 5.6 vCPU-minutes.", "Of these, the runs added for a study of the band edges with spin–orbit coupling (methods run: r²SCAN+SOC) used 2.1 vCPU-minutes.", "A calculation may also rest on runs that weren't added for it."]}}